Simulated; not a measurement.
{"material": "ZrRuSi on SiGe(001)", "family": "metallic compounds on silicon and germanium", "design": {"semiconductor": "SiGe", "face": "(001)", "contact": "ZrRuSi"}, "name": "ZrRuSi on SiGe(001)", "semiconductor": "SiGe", "semiconductor_face": "(001)", "contact": "ZrRuSi", "contact_structure": "relaxed from COD 1527597", "contact_space_group": "P-62m", "spin": "none, so any magnetic order is left out", "terminating_element": null, "segregated_element": null, "method": "Periodic cells of alternating semiconductor and contact, each with two interfaces and its own orientation of the contact, which takes the strain. The learned potential PET-MAD chose each cell's endings and arrangement. Our DFT code then relaxed all but the semiconductor's middle in r²SCAN (PAW, 480 eV). A barrier joins r²SCAN's Fermi level to the bulk's HSE06 band edges through the electrostatic potential in that middle, with spin–orbit coupling in the valence edge. It and the interface energy are means of the cell's two interfaces. The interface energy is against the bulk semiconductor and the strained contact, whose strain energy is the learned potential's, at the chemical potentials given, which are in the middle of any range that is left free, and against the pure element for any added atoms. That with no reservoir has each cell at the potentials that favour it least, of those that the two crystals allow. A relaxation has settled once its forces are under 0.12 eV/Å and the next step promises under 0.03 eV, or once they are under 0.35 eV/Å and two steps have gained under 0.03 eV.", "check_against_measurements": {"summary": "This method failed its comparison with measurements on such contacts. Against published barriers of 12 compound contacts on Si and Ge, half of them sputtered nitrides and most with one reading, it was 0.30 eV off (root mean square). The difference between two contacts was 0.36 eV off, which is worse than the 0.26 eV of predicting none, and had the right sign in only 7 of 18 pairs that differ by 0.2 eV or more. Three of the nitrides, including the worst miss, had an amorphous layer at the interface, which the calculation lacks, but it fails without them too. SiGe and interface energies are unchecked. So these values are this method's, and aren't known to be a real contact's.", "properties": {}}, "notes": ["every interface is clean and at 0 K; the search lets the outer 3 to 4 Å of each crystal mix, which for a reactive metal can take up most or all of the contact, as that may be only 11 Å thick", "the search is short and can miss the lowest arrangement, and the barriers have no image lowering or band bending", "the k-mesh is shifted to leave out the zone's centre, so states at a band's very edge aren't sampled; a negative barrier means that the Fermi level lies in the band, and its size is rough", "VASP supplied the band edges' small steps from the k-mesh to the true extrema, and the spin–orbit shift", "SiGe is an ordered crystal, which stands for the alloy with equal parts"], "caution": "Some of these results are doubtful; see the notes after them.", "electron_barrier_eV": 0.24, "hole_barrier_eV": 0.79, "hse06_band_gap_eV": 1.03, "interface_energy_J_per_m2": 0.8, "interface_energy_with_no_reservoir_J_per_m2": 1.65, "values_are": "means over the cells", "cells_without_a_result": 0, "barrier_standard_error_eV": 0.12, "barrier_standard_error_is": "from the difference between a cell's two interfaces", "chemical_potentials_against_the_elements_eV": {"Si": 0.01, "Ge": 0.01, "Zr": -1.5, "Ru": -1.5}, "cells": [{"contact_face": "(11-20)", "contact_strains_percent": [6.1, 1.7], "area_angstrom2": 92.2, "formula": "Ge54Ru18Si78Zr26", "electron_barrier_eV": 0.18, "hole_barrier_eV": 0.85, "interface_energy_J_per_m2": 0.85, "rough_electron_barriers_at_the_semiconductors_upper_and_lower_faces_from_the_field_in_its_middle_eV": [0.42, -0.06], "k_mesh": [4, 2, 1], "largest_force_eV_per_angstrom": 0.104, "relaxation_settled": true, "thickest_mixed_layer_angstrom": 0.8, "contact_atoms": 68, "contact_atoms_over_3.6_angstrom_from_the_semiconductors": 37, "structure_from_the_learned_potential": {"lattice_angstrom": [[0.0, 7.841, 0.0], [-11.762, 0.0, 0.0], [-0.657, -1.922, 37.059]], "species": ["Ru", "Ru", "Ru", "Ru", "Ru", "Ru", "Si", "Si", "Si", "Si", "Si", "Si", "Zr", "Zr", "Zr", "Zr", "Zr", "Zr", "Ge", "Ge", "Ge", "Ge", "Ge", "Ge", "Si", "Si", "Si", "Si", "Si", "Si", "Ge", "Ge", "Ge", "Ge", "Ge", "Ge", "Si", "Si", "Si", "Si", "Si", "Si", "Ge", "Ge", "Ge", "Ge", "Ge", "Ge", "Si", "Si", "Si", "Si", "Si", "Si", "Ge", "Ge", "Ge", "Ge", "Ge", "Ge", "Si", "Si", "Si", "Si", "Si", "Si", "Ge", "Ge", "Ge", "Ge", "Ge", "Ge", "Si", "Si", "Si", "Si", "Si", "Si", "Ge", "Ge", "Ge", "Ge", "Ge", "Ge", "Si", "Si", "Si", "Si", "Si", "Si", "Ge", "Ge", "Ge", "Ge", "Ge", "Ge", "Si", "Si", "Si", "Si", "Si", "Si", "Ge", "Ge", "Ge", "Ge", "Ge", "Ge", "Si", "Si", "Si", "Si", "Si", "Si", "Ge", "Ge", "Ge", "Ge", "Ge", "Ge", "Si", "Si", "Si", "Si", "Si", "Zr", "Zr", "Si", "Si", "Si", "Si", "Si", "Si", "Si", "Zr", "Zr", "Zr", "Zr", "Zr", "Zr", "Ru", "Ru", "Ru", "Ru", "Ru", "Ru", "Si", "Si", "Si", "Si", "Si", "Si", "Zr", "Zr", "Zr", "Zr", "Zr", "Zr", "Ru", "Ru", "Ru", "Ru", "Ru", "Ru", "Si", "Si", "Si", "Si", "Si", "Si", "Zr", "Zr", "Zr", "Zr", "Zr", "Zr"], "cartesian_positions_angstrom": [[-9.802, 5.766, -14.141], [-9.798, 2.048, -14.146], [-2.468, 6.107, -13.427], [-2.467, 1.709, -13.43], [-5.37, 2.195, -13.443], [-5.368, 5.621, -13.446], [-3.566, 3.907, -12.998], [-4.27, 7.828, -12.941], [-0.077, 5.888, -12.736], [-0.076, 1.934, -12.737], [-7.755, 2.001, -12.748], [-7.754, 5.818, -12.749], [-9.775, 7.83, -12.219], [-9.812, 3.91, -12.006], [-6.13, 3.908, -11.339], [-1.7, 7.826, -11.339], [-6.287, -0.012, -11.23], [-1.58, 3.904, -11.21], [-3.921, 1.951, -11.187], [-3.922, 5.857, -11.189], [-11.564, 5.908, -10.315], [-11.563, 1.884, -10.316], [-8.033, 1.986, -10.32], [-8.035, 5.836, -10.321], [-5.845, 5.87, -9.184], [-5.843, 1.966, -9.184], [-1.991, 1.945, -9.181], [-1.994, 5.893, -9.184], [-9.798, 1.968, -8.82], [-9.797, 5.885, -8.818], [-5.887, 7.838, -7.714], [-1.953, 3.92, -7.718], [-5.881, 3.918, -7.711], [-1.956, 7.839, -7.704], [-9.81, 3.927, -7.48], [-9.787, 7.848, -7.483], [-7.802, 3.922, -6.229], [-7.794, 0.002, -6.223], [-3.918, 3.921, -6.294], [-3.924, 0.0, -6.291], [-0.048, 3.922, -6.225], [-0.033, 0.002, -6.229], [-7.841, 5.881, -4.852], [-7.841, 1.96, -4.852], [-3.921, 5.881, -4.852], [-3.921, 1.96, -4.852], [0.0, 5.881, -4.852], [0.0, 1.96, -4.852], [-5.881, 1.96, -3.465], [-5.881, 5.881, -3.465], [-1.96, 1.96, -3.465], [-1.96, 5.881, -3.465], [-9.802, 1.96, -3.465], [-9.802, 5.881, -3.465], [-5.881, 3.921, -2.079], [-5.881, 0.0, -2.079], [-1.96, 3.921, -2.079], [-1.96, 0.0, -2.079], [-9.802, 3.921, -2.079], [-9.802, 0.0, -2.079], [-3.921, 0.0, -0.693], [-3.921, 3.921, -0.693], [0.0, 0.0, -0.693], [0.0, 3.921, -0.693], [-7.841, 0.0, -0.693], [-7.841, 3.921, -0.693], [-3.921, 1.96, 0.693], [-3.921, 5.881, 0.693], [0.0, 1.96, 0.693], [0.0, 5.881, 0.693], [-7.841, 1.96, 0.693], [-7.841, 5.881, 0.693], [-1.96, 5.881, 2.079], [-1.96, 1.96, 2.079], [-9.802, 5.881, 2.079], [-9.802, 1.96, 2.079], [-5.881, 5.881, 2.079], [-5.881, 1.96, 2.079], [-1.96, 0.0, 3.465], [-1.96, 3.921, 3.465], [-9.802, 0.0, 3.465], [-9.802, 3.921, 3.465], [-5.881, 0.0, 3.465], [-5.881, 3.921, 3.465], [0.0, 3.921, 4.852], [0.0, 0.0, 4.852], [-7.841, 3.921, 4.852], [-7.841, 0.0, 4.852], [-3.921, 3.921, 4.852], [-3.921, 0.0, 4.852], [-0.033, 5.881, 6.239], [-0.043, 1.958, 6.247], [-7.836, 5.88, 6.234], [-7.846, 1.958, 6.249], [-3.907, 5.88, 6.224], [-3.87, 1.959, 6.262], [-9.823, 5.877, 7.582], [-9.849, 1.953, 7.6], [-5.851, 5.886, 7.599], [-5.845, 1.96, 7.598], [-1.988, 5.868, 7.668], [-1.942, 1.952, 7.755], [-9.847, 3.919, 8.954], [-9.853, 7.83, 8.961], [-5.802, 3.924, 8.967], [-5.815, 0.002, 8.981], [-1.975, 7.774, 9.142], [-1.958, 3.963, 9.153], [-7.826, 3.953, 10.208], [-7.839, 0.006, 10.232], [-11.716, 7.566, 10.511], [-11.695, 4.11, 10.527], [-3.963, 3.939, 10.534], [-3.97, 7.82, 10.543], [-11.671, 1.907, 11.462], [-7.878, 1.996, 11.534], [-8.088, 5.889, 11.541], [-4.064, 1.966, 11.919], [-4.16, 5.872, 11.962], [-10.509, 5.831, 12.086], [-9.736, 1.962, 12.983], [-6.193, 1.999, 13.174], [-6.384, 5.868, 13.211], [-2.114, 5.866, 13.299], [-2.137, 1.982, 13.368], [-0.062, 0.019, 13.503], [-0.034, 3.842, 13.529], [-9.098, 0.028, 14.327], [-6.501, 0.028, 14.624], [-6.447, 3.926, 14.636], [-2.601, -0.008, 14.738], [-2.564, 3.953, 14.775], [-10.353, 5.843, 14.844], [-10.539, 2.075, 15.256], [-4.466, 5.875, 15.118], [-4.474, 1.994, 15.231], [-1.074, 5.925, 16.05], [-7.889, 5.861, 16.125], [-1.273, 1.952, 16.164], [-7.942, 2.025, 16.039], [-10.435, -0.037, 16.338], [-10.425, 4.097, 16.405], [-5.963, 0.147, 17.0], [-5.95, 3.833, 17.067], [-3.123, -0.075, 17.126], [-3.12, 4.049, 17.141], [-8.48, 0.03, 17.927], [-0.616, 3.994, 17.964], [-8.477, 3.938, 17.963], [-0.618, -0.028, 17.98], [-4.728, 5.914, 17.842], [-4.371, 1.985, 18.007], [-10.416, 5.914, 18.565], [-10.427, 1.988, 18.352], [-2.168, 5.9, 19.205], [-1.918, 1.993, 19.361], [-7.087, 5.908, 19.303], [-6.98, 1.976, 19.187], [-4.578, -0.033, 19.469], [-4.571, 4.001, 19.486], [-0.111, -0.132, 20.441], [-0.114, 4.114, 20.435], [-9.027, 0.159, 20.418], [-9.033, 3.819, 20.429], [-6.531, 0.06, 21.123], [-6.535, 3.909, 21.122], [-2.616, -0.02, 21.134], [-2.613, 3.992, 21.145], [-10.254, 5.907, 21.363], [-10.708, 1.992, 21.117], [-4.579, 5.906, 21.49], [-4.568, 1.988, 21.4], [-7.788, 5.907, 22.565], [-8.081, 1.985, 22.387], [-1.09, 5.909, 22.439], [-1.331, 1.983, 22.563]]}, "structure_relaxed_in_r2scan": {"lattice_angstrom": [[0.0, 7.841, 0.0], [-11.762, 0.0, 0.0], [-0.603, -1.894, 36.907]], "species": ["Ru", "Ru", "Ru", "Ru", "Ru", "Ru", "Si", "Si", "Si", "Si", "Si", "Si", "Zr", "Zr", "Zr", "Zr", "Zr", "Zr", "Ge", "Ge", "Ge", "Ge", "Ge", "Ge", "Si", "Si", "Si", "Si", "Si", "Si", "Ge", "Ge", "Ge", "Ge", "Ge", "Ge", "Si", "Si", "Si", "Si", "Si", "Si", "Ge", "Ge", "Ge", "Ge", "Ge", "Ge", "Si", "Si", "Si", "Si", "Si", "Si", "Ge", "Ge", "Ge", "Ge", "Ge", "Ge", "Si", "Si", "Si", "Si", "Si", "Si", "Ge", "Ge", "Ge", "Ge", "Ge", "Ge", "Si", "Si", "Si", "Si", "Si", "Si", "Ge", "Ge", "Ge", "Ge", "Ge", "Ge", "Si", "Si", "Si", "Si", "Si", "Si", "Ge", "Ge", "Ge", "Ge", "Ge", "Ge", "Si", "Si", "Si", "Si", "Si", "Si", "Ge", "Ge", "Ge", "Ge", "Ge", "Ge", "Si", "Si", "Si", "Si", "Si", "Si", "Ge", "Ge", "Ge", "Ge", "Ge", "Ge", "Si", "Si", "Si", "Si", "Si", "Zr", "Zr", "Si", "Si", "Si", "Si", "Si", "Si", "Si", "Zr", "Zr", "Zr", "Zr", "Zr", "Zr", "Ru", "Ru", "Ru", "Ru", "Ru", "Ru", "Si", "Si", "Si", "Si", "Si", "Si", "Zr", "Zr", "Zr", "Zr", "Zr", "Zr", "Ru", "Ru", "Ru", "Ru", "Ru", "Ru", "Si", "Si", "Si", "Si", "Si", "Si", "Zr", "Zr", "Zr", "Zr", "Zr", "Zr"], "cartesian_positions_angstrom": [[-9.789, 5.861, -14.017], [-9.786, 1.954, -14.01], [-2.468, 5.868, -13.281], [-2.468, 1.931, -13.284], [-5.362, 1.951, -13.286], [-5.362, 5.85, -13.29], [-3.898, 3.899, -12.902], [-3.949, 7.818, -12.838], [-0.087, 5.869, -12.677], [-0.084, 1.945, -12.673], [-7.733, 1.944, -12.674], [-7.736, 5.868, -12.677], [-9.796, 7.826, -12.102], [-9.788, 3.905, -12.108], [-6.202, 3.908, -11.303], [-1.627, 7.829, -11.312], [-6.221, -0.019, -11.259], [-1.62, 3.9, -11.282], [-3.918, 1.96, -11.099], [-3.914, 5.843, -11.099], [-11.615, 5.866, -10.261], [-11.61, 1.936, -10.258], [-7.987, 1.958, -10.26], [-7.993, 5.852, -10.26], [-5.832, 5.876, -9.143], [-5.825, 1.965, -9.151], [-2.011, 1.95, -9.143], [-2.017, 5.888, -9.154], [-9.799, 1.96, -8.82], [-9.804, 5.88, -8.822], [-5.856, 7.844, -7.701], [-1.992, 3.924, -7.705], [-5.847, 3.919, -7.691], [-1.99, 7.838, -7.686], [-9.809, 3.921, -7.486], [-9.793, 7.84, -7.487], [-7.8, 3.921, -6.233], [-7.79, 0.0, -6.227], [-3.914, 3.92, -6.258], [-3.929, -0.0, -6.259], [-0.053, 3.92, -6.231], [-0.038, 0.0, -6.23], [-7.841, 5.881, -4.852], [-7.841, 1.96, -4.852], [-3.921, 5.881, -4.852], [-3.921, 1.96, -4.852], [0.0, 5.881, -4.852], [0.0, 1.96, -4.852], [-5.881, 1.96, -3.465], [-5.881, 5.881, -3.465], [-1.96, 1.96, -3.465], [-1.96, 5.881, -3.465], [-9.802, 1.96, -3.465], [-9.802, 5.881, -3.465], [-5.881, 3.921, -2.079], [-5.881, 0.0, -2.079], [-1.96, 3.921, -2.079], [-1.96, 0.0, -2.079], [-9.802, 3.921, -2.079], [-9.802, 0.0, -2.079], [-3.921, 0.0, -0.693], [-3.921, 3.921, -0.693], [0.0, 0.0, -0.693], [0.0, 3.921, -0.693], [-7.841, 0.0, -0.693], [-7.841, 3.921, -0.693], [-3.921, 1.96, 0.693], [-3.921, 5.881, 0.693], [0.0, 1.96, 0.693], [0.0, 5.881, 0.693], [-7.841, 1.96, 0.693], [-7.841, 5.881, 0.693], [-1.96, 5.881, 2.079], [-1.96, 1.96, 2.079], [-9.802, 5.881, 2.079], [-9.802, 1.96, 2.079], [-5.881, 5.881, 2.079], [-5.881, 1.96, 2.079], [-1.96, 0.0, 3.465], [-1.96, 3.921, 3.465], [-9.802, 0.0, 3.465], [-9.802, 3.921, 3.465], [-5.881, 0.0, 3.465], [-5.881, 3.921, 3.465], [0.0, 3.921, 4.852], [0.0, 0.0, 4.852], [-7.841, 3.921, 4.852], [-7.841, 0.0, 4.852], [-3.921, 3.921, 4.852], [-3.921, 0.0, 4.852], [-0.028, 5.882, 6.242], [-0.038, 1.96, 6.243], [-7.835, 5.882, 6.242], [-7.825, 1.96, 6.238], [-3.914, 5.883, 6.227], [-3.873, 1.958, 6.266], [-9.822, 5.883, 7.593], [-9.828, 1.963, 7.565], [-5.849, 5.891, 7.614], [-5.84, 1.968, 7.613], [-1.99, 5.881, 7.66], [-1.938, 1.952, 7.751], [-9.852, 3.904, 8.938], [-9.842, 7.864, 8.942], [-5.796, 3.932, 8.986], [-5.791, 0.011, 8.991], [-1.967, 7.775, 9.154], [-1.987, 3.971, 9.134], [-7.832, 3.961, 10.195], [-7.828, 0.013, 10.204], [-11.686, 7.613, 10.498], [-11.721, 4.103, 10.474], [-3.965, 3.964, 10.564], [-3.958, 7.824, 10.571], [-11.765, 1.957, 11.541], [-7.878, 1.996, 11.514], [-8.129, 5.905, 11.525], [-4.019, 1.979, 11.944], [-4.138, 5.895, 12.012], [-10.59, 5.828, 11.948], [-9.682, 2.013, 13.026], [-6.208, 2.026, 13.161], [-6.462, 5.887, 13.226], [-2.006, 5.897, 13.278], [-2.051, 2.025, 13.355], [0.006, 0.046, 13.535], [0.029, 3.899, 13.574], [-9.062, 0.041, 14.317], [-6.426, 0.072, 14.608], [-6.383, 3.937, 14.616], [-2.538, 0.016, 14.696], [-2.485, 3.982, 14.724], [-10.306, 5.902, 14.98], [-10.524, 2.079, 15.248], [-4.398, 5.908, 15.028], [-4.38, 2.014, 15.126], [-1.064, 5.968, 16.028], [-7.769, 5.903, 16.124], [-1.268, 1.958, 16.15], [-7.914, 2.047, 15.994], [-10.374, 0.053, 16.344], [-10.36, 4.058, 16.377], [-5.938, 0.214, 17.003], [-5.926, 3.797, 17.039], [-3.075, -0.104, 17.104], [-3.062, 4.118, 17.094], [-8.44, 0.078, 17.91], [-0.562, 4.019, 17.924], [-8.43, 3.94, 17.924], [-0.566, 0.002, 17.975], [-4.725, 5.928, 17.792], [-4.292, 1.998, 17.925], [-10.356, 5.928, 18.469], [-10.399, 2.026, 18.408], [-2.118, 5.916, 19.181], [-1.898, 2.033, 19.302], [-7.068, 5.945, 19.273], [-6.916, 2.009, 19.165], [-4.539, -0.005, 19.427], [-4.518, 4.006, 19.431], [-0.062, -0.102, 20.423], [-0.062, 4.134, 20.41], [-8.964, 0.241, 20.401], [-8.961, 3.788, 20.395], [-6.455, 0.069, 21.116], [-6.45, 3.957, 21.108], [-2.585, 0.024, 21.106], [-2.584, 4.003, 21.124], [-10.235, 5.934, 21.22], [-10.581, 2.016, 21.19], [-4.534, 5.934, 21.441], [-4.497, 2.011, 21.355], [-7.823, 5.932, 22.433], [-7.915, 2.012, 22.396], [-1.104, 5.938, 22.399], [-1.229, 2.006, 22.442]]}}, {"contact_face": "(11-20)", "contact_strains_percent": [6.1, 1.7], "area_angstrom2": 92.2, "formula": "Ge49Ru19Si75Zr24", "electron_barrier_eV": 0.3, "hole_barrier_eV": 0.73, "interface_energy_J_per_m2": 0.76, "k_mesh": [4, 2, 1], "largest_force_eV_per_angstrom": 0.091, "relaxation_settled": true, "thickest_mixed_layer_angstrom": 0.0, "contact_atoms": 67, "contact_atoms_over_3.6_angstrom_from_the_semiconductors": 42, "structure_from_the_learned_potential": {"lattice_angstrom": [[7.841, 0.0, 0.0], [0.0, 11.762, 0.0], [-0.011, 3.895, 35.025]], "species": ["Ru", "Ru", "Ru", "Ru", "Ru", "Ru", "Si", "Si", "Si", "Si", "Si", "Si", "Zr", "Zr", "Zr", "Zr", "Zr", "Zr", "Ru", "Ru", "Si", "Si", "Ge", "Ge", "Si", "Ge", "Ge", "Ge", "Ge", "Ge", "Si", "Si", "Si", "Si", "Si", "Si", "Ge", "Ge", "Ge", "Ge", "Ge", "Ge", "Si", "Si", "Si", "Si", "Si", "Si", "Ge", "Ge", "Ge", "Ge", "Ge", "Ge", "Si", "Si", "Si", "Si", "Si", "Si", "Ge", "Ge", "Ge", "Ge", "Ge", "Ge", "Si", "Si", "Si", "Si", "Si", "Si", "Ge", "Ge", "Ge", "Ge", "Ge", "Ge", "Si", "Si", "Si", "Si", "Si", "Si", "Ge", "Ge", "Ge", "Ge", "Ge", "Ge", "Si", "Si", "Si", "Si", "Si", "Si", "Ge", "Ge", "Ge", "Ge", "Ge", "Ge", "Si", "Si", "Si", "Si", "Si", "Si", "Ge", "Ge", "Ge", "Ge", "Ge", "Ge", "Si", "Si", "Si", "Si", "Si", "Si", "Si", "Si", "Si", "Si", "Zr", "Zr", "Si", "Si", "Ru", "Zr", "Zr", "Zr", "Zr", "Ru", "Ru", "Ru", "Ru", "Si", "Si", "Si", "Si", "Si", "Si", "Zr", "Zr", "Zr", "Zr", "Zr", "Zr", "Ru", "Ru", "Ru", "Ru", "Ru", "Ru", "Si", "Si", "Si", "Si", "Si", "Si", "Zr", "Zr", "Zr", "Zr", "Zr", "Zr"], "cartesian_positions_angstrom": [[0.086, 9.809, -15.533], [3.849, 9.811, -15.536], [7.739, 5.387, -14.728], [0.136, 2.468, -14.724], [3.802, 2.452, -14.714], [4.064, 5.38, -14.701], [3.938, 7.822, -14.086], [3.893, 0.031, -14.073], [7.83, 7.818, -14.054], [7.878, 0.042, -14.059], [5.902, 3.803, -13.943], [1.977, 4.038, -13.911], [5.905, 9.82, -13.446], [1.95, 9.797, -13.323], [5.894, 6.27, -12.645], [1.958, 1.585, -12.614], [1.963, 6.354, -12.587], [5.891, 1.505, -12.582], [-0.002, 3.93, -12.378], [3.954, 3.873, -12.354], [7.829, 8.031, -11.694], [7.86, 11.573, -11.696], [3.97, 8.038, -11.656], [3.916, 11.592, -11.627], [3.924, 2.298, -10.565], [7.837, 5.604, -10.548], [7.844, 2.255, -10.544], [3.931, 5.504, -10.514], [7.833, 9.802, -10.154], [3.91, 9.801, -10.064], [2.0, 1.966, -9.158], [5.845, 1.972, -9.156], [1.96, 5.878, -9.122], [5.887, 5.883, -9.111], [5.894, 9.818, -8.801], [1.928, 9.797, -8.8], [1.96, 3.913, -7.706], [5.888, 3.918, -7.702], [1.961, 0.085, -7.615], [5.881, 0.096, -7.609], [5.882, 7.776, -7.599], [1.957, 7.763, -7.596], [3.919, 0.03, -6.231], [3.922, 3.921, -6.289], [3.92, 7.816, -6.225], [0.002, 0.036, -6.234], [0.003, 3.917, -6.285], [-0.002, 7.812, -6.222], [3.921, 1.96, -4.852], [3.921, 5.881, -4.852], [3.921, 9.802, -4.852], [0.0, 1.96, -4.852], [0.0, 5.881, -4.852], [0.0, 9.802, -4.852], [5.881, 9.802, -3.465], [5.881, 1.96, -3.465], [5.881, 5.881, -3.465], [1.96, 9.802, -3.465], [1.96, 1.96, -3.465], [1.96, 5.881, -3.465], [5.881, 0.0, -2.079], [5.881, 3.921, -2.079], [5.881, 7.841, -2.079], [1.96, 0.0, -2.079], [1.96, 3.921, -2.079], [1.96, 7.841, -2.079], [0.0, 7.841, -0.693], [0.0, 0.0, -0.693], [0.0, 3.921, -0.693], [3.921, 7.841, -0.693], [3.921, 0.0, -0.693], [3.921, 3.921, -0.693], [0.0, 9.802, 0.693], [0.0, 1.96, 0.693], [0.0, 5.881, 0.693], [3.921, 9.802, 0.693], [3.921, 1.96, 0.693], [3.921, 5.881, 0.693], [1.96, 5.881, 2.079], [1.96, 9.802, 2.079], [1.96, 1.96, 2.079], [5.881, 5.881, 2.079], [5.881, 9.802, 2.079], [5.881, 1.96, 2.079], [1.96, 7.841, 3.465], [1.96, 0.0, 3.465], [1.96, 3.921, 3.465], [5.881, 7.841, 3.465], [5.881, 0.0, 3.465], [5.881, 3.921, 3.465], [3.921, 3.921, 4.852], [3.921, 7.841, 4.852], [3.921, 0.0, 4.852], [7.841, 3.921, 4.852], [7.841, 7.841, 4.852], [7.841, 0.0, 4.852], [3.912, 5.849, 6.235], [3.931, 9.832, 6.234], [3.922, 1.959, 6.274], [7.845, 5.847, 6.234], [7.838, 9.834, 6.233], [7.842, 1.959, 6.266], [5.879, 5.753, 7.612], [1.962, 9.92, 7.61], [5.886, 9.936, 7.637], [1.955, 5.738, 7.638], [1.955, 1.964, 7.675], [5.888, 1.943, 7.676], [1.952, 7.836, 8.756], [5.884, 7.837, 8.756], [5.89, 3.858, 9.119], [1.95, 0.049, 9.117], [1.951, 3.85, 9.177], [5.89, 0.059, 9.182], [3.917, 7.834, 10.073], [7.836, 7.835, 10.092], [3.956, 3.619, 10.634], [3.875, 0.295, 10.634], [7.892, 0.352, 10.727], [7.785, 3.55, 10.728], [3.906, 9.715, 11.501], [3.923, 5.954, 11.502], [7.822, 5.922, 11.528], [7.847, 9.744, 11.53], [1.938, 7.814, 12.058], [5.884, 7.851, 12.068], [1.501, 1.88, 12.183], [6.341, 2.021, 12.212], [3.919, 1.954, 12.449], [1.974, 4.466, 12.649], [5.85, 11.204, 12.644], [5.847, 4.582, 12.801], [1.979, 11.08, 12.807], [4.011, 9.236, 13.886], [3.825, 6.426, 13.887], [-0.102, 9.235, 13.899], [7.932, 6.425, 13.897], [3.877, 3.893, 14.578], [3.953, 11.767, 14.581], [7.862, 4.008, 14.642], [7.794, 11.652, 14.642], [5.884, 7.681, 14.789], [1.954, 7.986, 14.769], [1.907, 1.941, 14.964], [5.909, 1.959, 15.02], [1.992, 10.438, 16.042], [5.838, 10.25, 15.933], [1.984, 5.407, 15.929], [5.834, 5.231, 16.038], [3.908, 7.83, 16.271], [0.01, 7.827, 16.277], [3.803, 3.358, 17.026], [0.11, 3.35, 17.029], [4.06, 0.536, 17.028], [7.696, 0.541, 17.031], [3.942, 9.776, 17.884], [7.805, 9.788, 17.843], [3.878, 5.876, 17.872], [7.867, 5.861, 17.844], [1.963, 1.752, 17.72], [5.876, 2.123, 17.844], [1.939, 7.84, 18.328], [5.886, 7.813, 18.302], [1.95, 4.317, 19.092], [5.878, 4.51, 19.209], [1.939, 11.171, 19.196], [5.888, 11.324, 19.104]]}, "structure_relaxed_in_r2scan": {"lattice_angstrom": [[7.841, 0.0, 0.0], [0.0, 11.762, 0.0], [0.0, 3.916, 34.994]], "species": ["Ru", "Ru", "Ru", "Ru", "Ru", "Ru", "Si", "Si", "Si", "Si", "Si", "Si", "Zr", "Zr", "Zr", "Zr", "Zr", "Zr", "Ru", "Ru", "Si", "Si", "Ge", "Ge", "Si", "Ge", "Ge", "Ge", "Ge", "Ge", "Si", "Si", "Si", "Si", "Si", "Si", "Ge", "Ge", "Ge", "Ge", "Ge", "Ge", "Si", "Si", "Si", "Si", "Si", "Si", "Ge", "Ge", "Ge", "Ge", "Ge", "Ge", "Si", "Si", "Si", "Si", "Si", "Si", "Ge", "Ge", "Ge", "Ge", "Ge", "Ge", "Si", "Si", "Si", "Si", "Si", "Si", "Ge", "Ge", "Ge", "Ge", "Ge", "Ge", "Si", "Si", "Si", "Si", "Si", "Si", "Ge", "Ge", "Ge", "Ge", "Ge", "Ge", "Si", "Si", "Si", "Si", "Si", "Si", "Ge", "Ge", "Ge", "Ge", "Ge", "Ge", "Si", "Si", "Si", "Si", "Si", "Si", "Ge", "Ge", "Ge", "Ge", "Ge", "Ge", "Si", "Si", "Si", "Si", "Si", "Si", "Si", "Si", "Si", "Si", "Zr", "Zr", "Si", "Si", "Ru", "Zr", "Zr", "Zr", "Zr", "Ru", "Ru", "Ru", "Ru", "Si", "Si", "Si", "Si", "Si", "Si", "Zr", "Zr", "Zr", "Zr", "Zr", "Zr", "Ru", "Ru", "Ru", "Ru", "Ru", "Ru", "Si", "Si", "Si", "Si", "Si", "Si", "Zr", "Zr", "Zr", "Zr", "Zr", "Zr"], "cartesian_positions_angstrom": [[0.012, 9.801, -15.467], [3.908, 9.802, -15.495], [7.645, 5.393, -14.69], [0.189, 2.458, -14.676], [3.73, 2.445, -14.677], [4.104, 5.377, -14.648], [3.946, 7.823, -14.043], [3.883, 0.014, -14.029], [7.809, 7.803, -14.031], [7.868, 0.041, -14.036], [5.883, 3.739, -13.941], [1.955, 4.092, -13.926], [5.91, 9.806, -13.378], [1.929, 9.796, -13.361], [5.888, 6.237, -12.607], [1.96, 1.612, -12.59], [1.962, 6.358, -12.575], [5.882, 1.488, -12.565], [-0.006, 3.94, -12.355], [3.927, 3.857, -12.322], [7.812, 8.021, -11.667], [7.88, 11.581, -11.673], [3.968, 8.022, -11.623], [3.889, 11.604, -11.592], [3.932, 2.308, -10.556], [7.849, 5.579, -10.527], [7.83, 2.282, -10.532], [3.912, 5.491, -10.508], [7.834, 9.804, -10.157], [3.914, 9.799, -10.061], [2.001, 1.946, -9.159], [5.837, 1.966, -9.141], [1.96, 5.879, -9.103], [5.879, 5.898, -9.116], [5.897, 9.812, -8.795], [1.931, 9.796, -8.796], [1.961, 3.9, -7.704], [5.885, 3.926, -7.702], [1.96, 0.08, -7.606], [5.879, 0.091, -7.603], [5.882, 7.775, -7.593], [1.956, 7.764, -7.59], [3.919, 0.023, -6.226], [3.922, 3.92, -6.282], [3.92, 7.819, -6.221], [-0.0, 0.031, -6.228], [0.001, 3.916, -6.281], [-0.002, 7.814, -6.218], [3.921, 1.96, -4.852], [3.921, 5.881, -4.852], [3.921, 9.802, -4.852], [0.0, 1.96, -4.852], [0.0, 5.881, -4.852], [0.0, 9.802, -4.852], [5.881, 9.802, -3.465], [5.881, 1.96, -3.465], [5.881, 5.881, -3.465], [1.96, 9.802, -3.465], [1.96, 1.96, -3.465], [1.96, 5.881, -3.465], [5.881, 0.0, -2.079], [5.881, 3.921, -2.079], [5.881, 7.841, -2.079], [1.96, 0.0, -2.079], [1.96, 3.921, -2.079], [1.96, 7.841, -2.079], [0.0, 7.841, -0.693], [0.0, 0.0, -0.693], [0.0, 3.921, -0.693], [3.921, 7.841, -0.693], [3.921, 0.0, -0.693], [3.921, 3.921, -0.693], [0.0, 9.802, 0.693], [0.0, 1.96, 0.693], [0.0, 5.881, 0.693], [3.921, 9.802, 0.693], [3.921, 1.96, 0.693], [3.921, 5.881, 0.693], [1.96, 5.881, 2.079], [1.96, 9.802, 2.079], [1.96, 1.96, 2.079], [5.881, 5.881, 2.079], [5.881, 9.802, 2.079], [5.881, 1.96, 2.079], [1.96, 7.841, 3.465], [1.96, 0.0, 3.465], [1.96, 3.921, 3.465], [5.881, 7.841, 3.465], [5.881, 0.0, 3.465], [5.881, 3.921, 3.465], [3.921, 3.921, 4.852], [3.921, 7.841, 4.852], [3.921, 0.0, 4.852], [7.841, 3.921, 4.852], [7.841, 7.841, 4.852], [7.841, 0.0, 4.852], [3.905, 5.852, 6.235], [3.937, 9.83, 6.236], [3.921, 1.96, 6.26], [7.847, 5.847, 6.24], [7.835, 9.834, 6.24], [7.841, 1.96, 6.26], [5.872, 5.756, 7.603], [1.969, 9.926, 7.603], [5.885, 9.952, 7.649], [1.956, 5.731, 7.648], [1.961, 1.956, 7.66], [5.88, 1.963, 7.662], [1.958, 7.842, 8.74], [5.88, 7.84, 8.739], [5.883, 3.867, 9.118], [1.958, 0.052, 9.119], [1.931, 3.826, 9.184], [5.91, 0.093, 9.186], [3.92, 7.841, 10.071], [7.838, 7.84, 10.068], [3.954, 3.618, 10.63], [3.887, 0.302, 10.63], [7.937, 0.328, 10.726], [7.747, 3.592, 10.722], [3.921, 9.727, 11.489], [3.915, 5.955, 11.49], [7.817, 5.939, 11.511], [7.858, 9.741, 11.514], [1.935, 7.815, 12.035], [5.9, 7.863, 12.045], [1.533, 1.826, 12.161], [6.322, 2.091, 12.165], [3.928, 1.96, 12.45], [1.952, 4.453, 12.633], [5.882, 11.227, 12.633], [5.849, 4.681, 12.882], [1.984, 10.994, 12.886], [4.05, 9.264, 13.88], [3.789, 6.415, 13.88], [-0.139, 9.252, 13.906], [7.965, 6.421, 13.903], [3.851, 3.909, 14.584], [3.982, 11.768, 14.585], [7.876, 3.988, 14.641], [7.795, 11.685, 14.645], [5.866, 7.609, 14.793], [1.964, 8.068, 14.772], [1.929, 1.933, 14.97], [5.9, 1.98, 14.983], [2.005, 10.51, 16.085], [5.844, 10.241, 15.916], [1.982, 5.436, 15.91], [5.836, 5.161, 16.085], [3.904, 7.842, 16.26], [0.003, 7.835, 16.256], [3.765, 3.364, 17.031], [0.18, 3.378, 17.041], [4.084, 0.548, 17.034], [7.639, 0.533, 17.041], [3.957, 9.775, 17.891], [7.81, 9.806, 17.849], [3.874, 5.898, 17.872], [7.872, 5.863, 17.857], [1.95, 1.716, 17.767], [5.886, 2.202, 17.789], [1.94, 7.852, 18.288], [5.9, 7.817, 18.269], [1.968, 4.319, 19.092], [5.86, 4.538, 19.231], [1.956, 11.151, 19.224], [5.878, 11.353, 19.094]]}}], "notes_on_the_results": {"notes": ["at electron barriers under 0.13 eV the Fermi level is inside r²SCAN's own conduction band, whose electrons may hold the barrier up", "the search could add or remove atoms at the chemical potentials given, as if from a reservoir, and the interface energy includes what that gained; had the two crystals been their only source, with pure elements left over, the same cells would give 1.65 J/m², or less if those elements reacted in turn"]}, "run_times": ["structure search with the learned potential PET-MAD, 2 runs (167 to 176 atoms): 850 to 863 s each on 16 vCPUs (AMD EPYC).", "r²SCAN relaxation in our DFT code, 2 runs (167 to 176 atoms): 400 to 581 s each on 16 vCPUs (AMD EPYC).", "r²SCAN single point in our DFT code (176 atoms): 834 s on 16 vCPUs (AMD EPYC).", "r²SCAN single point in our DFT code (167 atoms): 162 s on 16 vCPUs (AMD EPYC)."]}